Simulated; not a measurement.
{"material": "amorphous B₆₀C₄₀ at 1.971 g/cm³", "family": "covalent amorphous films", "design": {"base": "C", "second": "B", "second_percent": 60, "third": null, "third_percent": 0, "fourth": null, "fourth_percent": 0, "packing": 70}, "nominal_atomic_percent": {"B": 60.0, "C": 40.0}, "method": "Learned potentials (NEPs) cooled 6 melts of about 100 atoms (starting temperature 2900 to 3300 K) at 6.3 to 26 K/ps, at the design's density. Of several coolings of each, the amorphous one of lowest energy was annealed by the learned potential PET-MAD. The amorphous ones were 6 from NEP89. r²SCAN+rVV10 then relaxed each glass's atoms at 0 K. Springs hindered gas molecules from forming while it was hot, and where there is Si they also hinder any O from bonding to C or H. The density is an input. So fast a quench leaves far more dangling bonds than a real film has, and the composition may really crystallise or unmix. VASP then calculated the cells in r²SCAN+rVV10 at one k-point, without spin. A cell counts as relaxed if no force is over 0.15 eV/Å. A learned potential proposes how the ions follow a strain or a field, and directions in which it slides are pinned. That can leave one cell's modulus a fifth too high. The moduli are Voigt's averages, an upper bound. Neighbours are counted within 0.4 Å of the sum of their covalent radii but not across four-membered rings, and their means are over the atoms other than hydrogen. The mean bond length averages each kind of bond's median, and leaves out bonds to hydrogen. The formation energy is from the elements' crystals and molecules, whose runs had their own cutoff and k-meshes, with no correction. The electrons' responses are plain r²SCAN's. The spectrum is of independent electrons on a finer mesh, with the empty bands raised by HSE06's shift. The index is at 633 nm, from ε∞ in a finite field, with that spectrum's dispersion. A defect's absorption can pull a cell's index below √ε∞.", "check_against_measurements": {"summary": "Against measurements on deposited films, at their measured densities, this method's mean error, and its root-mean-square error in a change, were: Young's modulus 15% high and 31% (9 cases, and 4 with no value); index 31% high and 76% (10 cases, and 7 with no value); dielectric constant κ 4% low and 23% (13 cases, and 1 with no value). Over amorphous materials of all sorts, they were 1% high and 2% for 50 bond lengths, and 1% high and 13% for 53 coordination numbers. The index did no better than predicting no change. No formation energy or thermal conductivity was compared.", "properties": {"Young's modulus": {"bar": "missed, with an error in a change of 31%, against a bar of 22% and 143% for predicting no change", "least_change_taken_as_resolved": "37%"}, "dielectric constant κ": {"bar": "missed, with an error in a change of 23%, against a bar of 15% and 40% for predicting no change", "least_change_taken_as_resolved": "27%"}, "mean bond length": {"bar": "missed, with an error in a change of 2.7% among films, against a bar of 2% and 22% for predicting no change", "least_change_taken_as_resolved": "4%"}, "mean coordination number": {"bar": "missed, with an error in a change of 13% (15% among films), against a bar of 10% and 69% for predicting no change", "least_change_taken_as_resolved": "17%"}}, "failed": {"refractive index": "an error in a change of 76%, against a bar of 3.5% and 18% for predicting no change"}}, "caution": "Some of these results are doubtful; see the notes after them.", "density_g_per_cm3": {"mean": 1.971, "standard_error": 0.0, "cells": 6}, "youngs_modulus_gpa": {"mean": 207.758, "standard_error": 7.527, "cells": 6}, "refractive_index": {"mean": 2.885, "standard_error": 0.143, "cells": 3}, "static_dielectric_constant": {"mean": 13.67, "standard_error": 0.811, "cells": 2}, "mean_coordination": {"mean": 4.057, "standard_error": 0.031, "cells": 6}, "mean_bond_length_angstrom": {"mean": 1.654, "standard_error": 0.004, "cells": 6}, "formation_energy_ev_per_atom": {"mean": 0.385, "standard_error": 0.017, "cells": 6}, "pressure_gpa": {"mean": -5.522, "standard_error": 0.764, "cells": 6}, "reuss_lower_bound_on_youngs_modulus_gpa": 189.058, "neighbours": {"B": {"B": {"number": 2.272, "median_distance_angstrom": 1.799}, "C": {"number": 1.997, "median_distance_angstrom": 1.595}}, "C": {"B": {"number": 2.996, "median_distance_angstrom": 1.595}, "C": {"number": 0.742, "median_distance_angstrom": 1.458}}}, "notes_on_the_results": {"remarks": ["Cell 2 gave no response to a field. Its gap in r²SCAN is under 0.25 eV, which is too narrow for a finite field.", "Cell 3 gave no ions' response. The learned potential, which proposes the ions' moves, kept sliding into other minima.", "Cell 3's response to a field is kept, but is doubtful. Its gap in r²SCAN is under 0.25 eV on the spectrum's finer mesh, and defect levels often inflate such a cell's ε∞, which here is 11.0.", "Where a cell's gap on that mesh is over 0.25 eV, ε∞ is 11.4, 10.7.", "HSE06's highest filled and lowest empty levels at Γ, which may be a defect's, lie 1.10, 0.43, 0.65, 0.96 eV apart in the cells. It puts the six levels on each side of the gap 0.53 eV further apart, on average, than r²SCAN does.", "The cells' own indices are 3.089, 2.595, 2.950.", "These cells' mean spectrum absorbs at the index's wavelength (α is about 200,000 cm⁻¹), so that figure is the real part."]}, "run_times": ["melt and quenches on learned NEPs in LAMMPS, and an anneal on PET-MAD-S 1.6, 6 runs (100 atoms): 4,677 to 4,810 s each on 4 vCPUs (AMD EPYC).", "r²SCAN+rVV10 relaxation in VASP, 6 runs (100 atoms): 557 to 1,875 s each on 16 vCPUs (AMD EPYC, Intel Xeon).", "r²SCAN response to a field in VASP, 3 runs (100 atoms): 1,142 to 1,628 s each on 16 vCPUs (AMD EPYC).", "r²SCAN response to a field in VASP (again, by damped steps, as the Born charges had missed their sum rule), 2 runs (100 atoms): 2,338 to 3,747 s each on 16 vCPUs (AMD EPYC, Intel Xeon).", "r²SCAN+rVV10 force constants in VASP, 2 runs (100 atoms): 588 to 679 s each on 16 vCPUs (AMD EPYC).", "r²SCAN+rVV10 elastic constants in VASP, 6 runs (100 atoms): 584 to 1,113 s each on 16 vCPUs (AMD EPYC, Intel Xeon).", "HSE06 levels in VASP, 4 runs (100 atoms): 42 to 68 s each on 16 vCPUs (AMD EPYC, Intel Xeon).", "r²SCAN optical spectrum in VASP, 4 runs (100 atoms): 148 to 255 s each on 16 vCPUs (AMD EPYC, Intel Xeon).", "r²SCAN response to a field in VASP, with no result: 42 s on 16 vCPUs (AMD EPYC).", "r²SCAN+rVV10 force constants in VASP, with no result: 513 s on 16 vCPUs (AMD EPYC)."]}